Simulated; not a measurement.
{"formula": "Ca3Mg3In2Ga", "space_group": "P-62m", "property": "surface energy and work function", "of": {"face": "(1 0 -1 0)", "termination": "Ca, with In at 0.50 Å beneath it as cut"}, "method": {"name": "r²SCAN on a slab", "program": "dft", "known_error": "In our r²SCAN tests, work functions were 0.2 eV too low on average and up to 0.7 (37 faces of 16 crystals), and five elements' mean surface energies within 21% of measurement; compounds' are untested."}, "notes": ["The surface stress is rough: in our test on one face of a metal, it went from 0.8 to 1.9 N/m with the mesh and the thickness.", "The cut breaks 11.6 Ca–In (3.24 Å), 11.6 Ca–Mg (3.58 Å) and 5.8 Mg–In (3.11 Å) bonds per nm², for the two new faces together.", "The slab is bare and stoichiometric. A learned potential (PET-OMat) chose its cut and starting positions, from which r²SCAN relaxed it. A reconstruction may have been missed, and no other thickness was tried."], "values": {"surface_energy_J_per_m2": 0.88, "work_function_eV": 3.18, "tensile_surface_stress_averaged_over_directions_N_per_m": 0.4, "outer_atoms_move_out_from_slab_middle_A": {"Ca": -0.09}}, "structure": {"cell": {"a": 7.953, "c": 4.324}, "sites": [["Ca", "3f", 0.4052, 0, 0], ["Mg", "3g", 0.7637, 0, 0.5], ["In", "2d", "1/3", "2/3", 0.5], ["Ga", "1a", 0, 0, 0]], "relaxed_in": "r²SCAN", "starting_structure": "a calculated one from the Open Quantum Materials Database", "slab": {"atoms": 18, "thickness_A": 13.8, "surface_cell": {"a": 4.32, "b": 7.95, "gamma": 90.0}}}, "ground_state": {"method": "r²SCAN", "program": "dft", "energy_above_hull_meV_per_atom": 0, "magnetic_order": "none"}, "run_times": {"this_property": ["The learned potential PET-OMat, first guess at the structure, which DFT may not use (9 atoms): 9 s on 4 vCPUs (AMD EPYC).", "The learned potential PET-OMat, screening and relaxations of candidate slabs, 3 runs (at most 112 atoms): from 24 s (1 face) to 2.8 min (10 faces) on 16 vCPUs, summing to 3.7 min.", "r²SCAN relaxation in a fixed cell, 4 runs (cell with vacuum): from 14 s (18 atoms, 45 k-points, 4 steps) to 1.8 min (72 atoms, 8 k-points, 6 steps) on 16 vCPUs (AMD EPYC), summing to 2.8 min.", "r²SCAN single point, 5 runs: from 13 s (27 atoms, 49 k-points, cell with vacuum) to 94 s (72 atoms, 18 k-points, cell with vacuum) on 16 vCPUs, summing to 4.5 min.", "r²SCAN single point, 3 runs (9 atoms): from 38 s (735 k-points) to 2.3 min (910 k-points) on 4 vCPUs (Intel Xeon), summing to 5.1 min.", "Together these used 3.3 vCPU-hours.", "These runs were for 4 cuts of its faces together."]}}